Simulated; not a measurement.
{"formula": "LaNp4O12", "space_group": "P-1", "property": "Bader charges", "method": {"name": "r²SCAN+U (U = 1 eV on Np), with Bader's analysis of the density", "program": "our DFT code", "known_error": "In our tests on over 100 crystals, our DFT code's and VASP's mean charges of an element differed by 0.01 e in the median, and by about 0.3 e at most, in perchlorates, where our DFT code's match a calculation with all the electrons."}, "notes": ["Sites are numbered by element in the order of the structure's list, and are given only where an element's atoms differ by 0.05 e or more.", "A Bader charge is not an oxidation state: in a salt it's usually smaller, and in an alloy it also counts how the atoms share the space.", "Our own script averages the atoms' charges, and gives any maximum of the density on a bond between two like atoms of a non-metal or metalloid to those atoms.", "The values leave out spin–orbit coupling.", "The remaining notes are on the crystal's structure and ground state.", "The ground state's moments on neptunium are the spins alone, without the orbital moments that spin–orbit coupling brings. The real moments on neptunium, and their order, may be quite different, or they may vanish.", "With spin–orbit coupling a gap in r²SCAN+U is usually too narrow, so it needn't be nearer the real one than the gap without.", "r²SCAN+U can choose the wrong magnetic order, or give one to a crystal that really has none.", "With a U, an order of the f orbitals can distort a crystal far more than it really does."], "caution": "The crystal's structure or ground state is in some doubt; see the notes after the results.", "values": {"mean_charges_e": {"La": 2.19, "Np": 2.78, "O": -1.11}, "charges_of_unlike_sites_e": {"Np1": 2.87, "Np2": 2.75, "Np3": 2.75, "Np4": 2.74, "O1": -1.02, "O2": -1.15, "O3": -1.12, "O4": -1.19, "O5": -1.13, "O6": -1.04}, "mean_basin_volumes_Å3": {"La": 17.5, "Np": 15.9, "O": 16.5}}, "structure": {"cell": {"a": 7.182, "b": 7.217, "c": 7.221, "alpha": 109.7, "beta": 108.47, "gamma": 108.3}, "sites": [["La", "1a", 0, 0, 0], ["Np", "1b", 0, 0, 0.5], ["Np", "1c", 0, 0.5, 0], ["Np", "1d", 0.5, 0, 0], ["Np", "1h", 0.5, 0.5, 0.5], ["O", "2i", 0.0029, 0.7425, 0.3108], ["O", "2i", 0.2075, 0.1834, 0.416], ["O", "2i", 0.2157, 0.4299, 0.1692], ["O", "2i", 0.2405, 0.8144, 0.0466], ["O", "2i", 0.2602, 0.0541, 0.8241], ["O", "2i", 0.4394, 0.6962, 0.6932]], "relaxed_in": "r²SCAN+U (U = 1 eV on Np)", "starting_structure": "a calculated one from the Alexandria database"}, "ground_state": {"method": "r²SCAN+U", "program": "our DFT code", "energy_above_hull_meV_per_atom": 62, "magnetic_order": "antiferromagnetic", "kind_of_order_is_decided_in_this_method": false}, "notes_on_the_results": {"notes": ["The basins leave out 5% of the cell, where the density is under 0.001 electrons per bohr³.", "The remaining notes are on the crystal's structure and ground state.", "The crystal's relaxation began in space group I4/mmm with 17 atoms in the primitive cell, and didn't keep that symmetry.", "The magnetic order is undecided, since the lowest states are too close to rank with confidence.", "The ground state's band edges weren't searched for again with spin–orbit coupling, so its gap with that may be too wide."]}, "run_times": {"this_property": ["Our DFT code, r²SCAN+U single point with Bader charges (34 atoms, 90 k-points, spin-polarised): 3.4 min on 16 vCPUs (Intel Xeon)."]}}